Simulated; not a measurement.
{"formula": "AgZnPO4", "space_group": "P2_1/c", "property": "electronic permittivity and Born charges", "method": {"name": "HSE06 perturbation theory, with the ions held, on the structure from r²SCAN", "program": "dft", "known_error": "In our tests of HSE06 on 19 crystals without moments, the electronic permittivity was typically 2% from the measured one, and at worst 35% too low."}, "notes": ["The indices and the reflectance, at normal incidence, hold well below the gap and above the vibrations, and the polarisability is by Clausius and Mossotti's relation. A single permittivity is a mean over directions, and the single index and the reflectance follow from the mean electronic permittivity. The principal indices are listed lowest first, and the birefringence is their spread.", "Tensors have x along a and y in the plane of a and b, and a Born tensor is that of the atom at its site's listed position, with a row for each direction of the field. An element's sites are numbered in the structure's order.", "The structure's stability wasn't tested in HSE06.", "The remaining notes are on the crystal's structure and ground state.", "r²SCAN puts Cu's and Ag's filled d levels too high, so such a compound's gap is typically 0.8 to 1.5 eV too narrow, and can close."], "values": {"electronic_permittivity": 2.79, "refractive_index": 1.67, "principal_refractive_indices": [1.666, 1.666, 1.675], "birefringence": 0.01, "reflectance_below_the_gap": 0.063, "electronic_polarisability_Å3_per_formula_unit": 8.75, "electronic_permittivity_tensor": [[2.79, 0, 0.01], [0, 2.77, 0], [0.01, 0, 2.79]], "born_charges_e": [{"site": "Ag", "mean": 1.3, "tensor": [[1.23, 0, 0.02], [0, 1.2, -0.21], [0.12, -0.11, 1.46]]}, {"site": "Zn", "mean": 2.21, "tensor": [[2.17, 0.06, 0.09], [0.03, 2.27, -0.06], [-0.15, 0.08, 2.2]]}, {"site": "P", "mean": 3.4, "tensor": [[3.57, -0.01, -0.09], [0.03, 3.33, -0.16], [0.11, -0.04, 3.3]]}, {"site": "O1", "mean": -1.73, "tensor": [[-2.55, 0.12, -0.17], [0.13, -0.98, 0.12], [-0.26, 0.11, -1.67]]}, {"site": "O2", "mean": -1.75, "tensor": [[-1.54, -0.01, -0.35], [-0.04, -1.8, 0.49], [-0.37, 0.62, -1.92]]}, {"site": "O3", "mean": -1.7, "tensor": [[-1.81, -0.13, 0.59], [-0.13, -1.57, 0.44], [0.61, 0.49, -1.72]]}, {"site": "O4", "mean": -1.73, "tensor": [[-1.08, -0.37, -0.1], [-0.32, -2.44, 0.1], [-0.06, 0.09, -1.66]]}]}, "structure": {"cell": {"a": 5.119, "b": 10.447, "c": 8.871, "beta": 124.08}, "sites": [["Ag", "4e", 0.1705, 0.1058, 0.4843], ["Zn", "4e", 0.3429, 0.6579, 0.5262], ["P", "4e", 0.3853, 0.1059, 0.2066], ["O", "4e", 0.0709, 0.1221, 0.1905], ["O", "4e", 0.3509, 0.671, 0.1155], ["O", "4e", 0.351, 0.1645, 0.0377], ["O", "4e", 0.4771, 0.5371, 0.7237]], "relaxed_in": "r²SCAN", "starting_structure": "a measured one from the Crystallography Open Database"}, "ground_state": {"method": "r²SCAN", "program": "dft", "energy_above_hull_meV_per_atom": 0, "magnetic_order": "none"}, "notes_on_the_results": {"notes": ["The remaining notes are on the crystal's structure and ground state.", "An estimate puts this formula's other structure higher. It rests on a stored DFT result in the DFT code's r²SCAN+rVV10, shifted by a fit to the scale of the DFT code's r²SCAN. Only the shift depends on a structure that a learned potential relaxed."]}, "run_times": {"this_property": ["HSE06 single point (28 atoms, 12 k-points): 30 s on 16 vCPUs (AMD EPYC).", "HSE06 DFPT permittivity and Born charges with their ground state (28 atoms, 12 k-points): 11 min on 16 vCPUs (AMD EPYC).", "Together these used 3.2 vCPU-hours."]}}